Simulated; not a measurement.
{"formula": "AgScTe2", "space_group": "P-3m1", "property": "refractive index and optical absorption", "method": {"name": "r²SCAN with spin–orbit coupling, by independent particles, with the shift that would give HSE06's gap without the coupling, and without excitons, local fields or phonons", "program": "our DFT code", "known_error": "In our tests it missed 15 measured gaps of compounds of Tl, Pb or Bi by 0.4 eV on average, mostly too low, and eight refractive indices were 4% too high."}, "notes": ["Each transition is smeared by 0.1 eV, which limits how well an onset is placed.", "The onsets share the error of HSE06's gap. In our tests on 80 compounds of Cu or Ag, HSE06 missed the measured gap by 0.35 eV on average, and was usually too narrow.", "The remaining notes are on the crystal's structure and ground state.", "r²SCAN+rVV10 puts Cu's and Ag's filled d levels too high, so such a compound's gap is typically 0.6 to 1.1 eV too narrow, and can close.", "With spin–orbit coupling a gap in r²SCAN+rVV10 is usually too narrow, so it needn't be nearer the real one than the gap without."], "values": {"refractive_index_at_long_wavelengths": 3.49, "electronic_permittivity": 12.2, "refractive_index_at_589_nm": 4.34, "refractive_index_at_589_nm_by_polarisation": {"across c": 4.61, "along c": 3.76}, "birefringence_at_long_wavelengths": 0.069, "birefringence_at_589_nm": 0.844, "abbe_number": null, "onset_of_direct_absorption_at_1_per_μm_eV": 1.46, "onset_above_band_gap_eV": 0.91, "onset_of_direct_absorption_at_10_per_μm_eV": 1.68, "direct_absorption_at_589_nm_per_μm": 31, "efficiency_of_an_ideal_solar_cell_0.5_μm_thick_by_direct_absorption_percent": 7.7}, "structure": {"cell": {"a": 4.185, "c": 6.857}, "sites": [["Ag", "1a", 0, 0, 0], ["Sc", "1b", 0, 0, 0.5], ["Te", "2d", "1/3", "2/3", 0.2563]], "relaxed_in": "r²SCAN+rVV10", "starting_structure": "a calculated one from the Alexandria database"}, "ground_state": {"method": "r²SCAN+rVV10", "program": "our DFT code", "energy_above_hull_meV_per_atom": 4, "magnetic_order": "none"}, "repeats": [{"of": "an absorption spectrum with spin–orbit coupling", "report": ["Where the record gives no value, any figure that this repeat has for it isn't a value either.", "Optical spectrum by independent particles, in VASP with r²SCAN and spin–orbit coupling, on the structure that r²SCAN+rVV10 relaxed in our DFT code, without excitons, local fields or phonons. It takes from our DFT code what the highest bands add to ε₁. Our own scripts give it the same shift.", "At our DFT code's k-points, r²SCAN's band gap with the coupling is 0.15 eV and its least direct gap 0.83 eV, against 0.15 and 0.83 eV in our DFT code.", "It gives: band gap, 0.55 eV; excess of the least direct gap over the band gap, 0.85 eV.", "What follows moves so much on a coarser k-mesh that VASP's result doesn't count as converged, and so it is set aside: electronic permittivity by independent particles, 12.11 (12.26 on the coarser); long-wave birefringence by independent particles, 0.094 (0.167 on the coarser).", "In VASP, light of 589 nm lies above the direct gap.", "Above the gap VASP's k-mesh is too coarse for these to count: photon energy at which absorption reaches 1 per μm, 1.59 eV; height of the onset of absorption above the band gap, 1.04 eV; spread of the onset of absorption between polarisations, 0.12 eV; absorption coefficient at 589 nm, 31.72 per μm; limiting solar efficiency of a film 500 nm thick, 6.6%; refractive index at 589 nm, 4.42; birefringence at 589 nm, 0.663.", "The gap in HSE06, which sets the shift, wasn't repeated, and nor was the spectrum above the gap, for which VASP's k-mesh is too coarse."]}], "notes_on_the_results": {"notes": ["Every transition is moved up by 0.57 eV, which without the coupling would make the least direct gap 1.66 eV, as in HSE06. The coupling narrows r²SCAN's least direct gap by 0.27 eV, to 0.83 eV, which the shift makes 1.40 eV. It narrows r²SCAN's band gap by 0.26 eV, and the same change turns the 0.82 eV in HSE06 into 0.55 eV.", "Some polarisation reaches 1 per μm at 1.43 eV, and at 1.54 eV all of them do, a spread of 0.11 eV. By axis, it is first reached at 1.43 eV across c and 1.54 eV along c.", "Up to 8 eV, the mean ε₂, smoothed, has peaks of 14 at 2.3 eV and 15 at 3.7 eV.", "Light of 589 nm lies above the direct gap, so the index there is the real part of a complex one, which we haven't tested and which can change fast with the wavelength. The mean index doesn't rise from 656 nm to 486, where it is 4.41 and 3.37, so it has no Abbe number.", "Sunlight (AM1.5G) offers 64.6 mA/cm² above the band gap of 0.55 eV, of which a film 500 nm thick on a mirror, with no reflection at its front, absorbs 30.9 by direct transitions. With only the radiative loss of a perfect absorber with that gap, a film's efficiency would be 7.7%. With so indirect a gap a real film also absorbs with a phonon's help, as silicon does, and could be far more efficient.", "Without the coupling, by the same functional and shift, absorption would reach 1 per μm at 1.66 eV, which is 0.84 eV above its band gap of 0.82 eV; at 589 nm the absorption would be 30 per μm and the index 4.51; a film's efficiency would be 11.2%."]}, "run_times": {"this_property": ["Our DFT code, r²SCAN single point, 2 runs (4 atoms): 6 s (144 k-points) and 7 s (450 k-points) on 4 vCPUs (AMD EPYC).", "Our DFT code, r²SCAN single point with band energies, 3 runs (4 atoms, 288 k-points): from 6 s (bands at 15 k-points) to 11 s (bands at 174 k-points) on 4 vCPUs (AMD EPYC), summing to 24 s.", "Our DFT code, HSE06 single point with band energies (4 atoms, 196 k-points, bands at 4 k-points): 21 s on 16 vCPUs (AMD EPYC).", "Our DFT code, HSE06 single point (4 atoms, 196 k-points): 19 s on 16 vCPUs (AMD EPYC).", "Our DFT code, r²SCAN+SOC single point with band energies (4 atoms, 196 k-points, with a search for the band edges over many further k-points): 5 s on 16 vCPUs (AMD EPYC).", "Our DFT code, r²SCAN+SOC single point with independent-particle optics (4 atoms, 375 k-points, 24,000-point k-mesh for the optics, 50 empty bands): 11 min on 32 vCPUs (AMD EPYC).", "Our DFT code, r²SCAN single point with independent-particle optics (4 atoms, 375 k-points, 24,000-point k-mesh for the optics, 25 empty bands): 80 s on 16 vCPUs (AMD EPYC).", "Our DFT code, r²SCAN single point with independent-particle optics (4 atoms, 375 k-points, 25 empty bands): 3.9 min on 4 vCPUs (AMD EPYC).", "Together these used 6.9 vCPU-hours."]}}